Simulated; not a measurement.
{"formula": "C6H16Br4Cu2N2", "space_group": "P2_1/c", "property": "phonon spectrum", "method": {"name": "harmonic phonons by finite displacements in r²SCAN+rVV10", "program": "The DFT code for the forces and phonopy 4.13 for the interpolation, with our own scripts for the force constants and sums", "known_error": "In our tests of r²SCAN on insulators without moments, the highest optical frequency at Γ, without any longitudinal shift, was typically 1.3% from the measured one (91 crystals) and the entropy at 298 K 1.2% (62), with nine in ten within about 6 and 4%, but one soft polar mode was 30% too low."}, "notes": ["The force constants are from frozen waves at 8 distinct wavevectors, on a superlattice that is at least 15 Å across.", "The LO–TO splitting is from Born charges and ε∞ found by perturbation theory with r²SCAN.", "The optical frequencies at Γ are without the shift of the longitudinal modes.", "The sums over the modes are given whether or not the crystal survives to each temperature, and leave out anharmonicity and thermal expansion.", "An instability between the calculated wavevectors could be missed, as could a weak one to a uniform strain.", "The Debye temperature is that of a Debye spectrum with the same mean frequency, and can lie far from the usual one, which rests on the sound waves.", "The dispersion's lines are in the reciprocal axes of the conventional cell, and run from Γ up to the wave that doubles the primitive cell. A point with * is interpolated, which is least sure for the lowest branches, and can make a real mode imaginary. At ζ = 0 the longitudinal modes have their shift for that direction. Only the lowest and the highest modes are listed, and … stands for the rest.", "Wavevectors q are in the reciprocal axes of the conventional cell.", "The remaining notes are on the crystal's structure and ground state.", "r²SCAN binds monovalent Cu in halides too weakly against divalent Cu and the metal, by 0.3 to 0.5 eV for each Cu atom in our tests against measurement. So it makes the real CuCl, CuBr and CuI unstable, and halides with less Cu too stable.", "r²SCAN+rVV10 puts Cu's and Ag's filled d levels too high, so such a compound's gap is typically 0.6 to 1.1 eV too narrow, and can close."], "caution": "Some of these results are doubtful; see the notes after them.", "values": {"has_imaginary_modes": null, "highest_frequency_cm-1": 3205, "optical_frequencies_at_gamma_cm-1": [15, 28, 34, 41, 44, 51, 53, 54, 55, 60, 62, 62, 67, 68, 70, 72, 83, 87, 90, 91, 91, 93, 97, 100, 105, 109, 109, 109, 116, 120, 120, 122, 124, 135, 136, 138, 142, 154, 157, 162, 164, 165, 167, 177, 178, 180, 183, 241, 244, 247, 248, 280, 282, 287, 288, 289, 292, 344, 344, 404, 404, 436, 439, 467, 470, 488, 490, 606, 607, 775, 775, 826, 826, 830, 830, 889, 890, 939, 940, 945, 948, 957, 958, 967, 970, 1018, 1018, 1037, 1038, 1054, 1057, 1098, 1099, 1122, 1124, 1133, 1136, 1154, 1155, 1214, 1217, 1228, 1229, 1296, 1300, 1301, 1305, 1315, 1316, 1353, 1355, 1366, 1367, 1374, 1376, 1393, 1393, 1395, 1402, 1406, 1409, 1420, 1424, 1424, 1426, 1434, 1440, 1449, 1451, 1461, 1461, 1464, 1465, 1478, 1478, 1480, 1484, 1490, 1490, 1491, 1491, 1572, 1574, 1577, 1579, 3024, 3024, 3025, 3026, 3033, 3034, 3034, 3034, 3056, 3057, 3058, 3058, 3091, 3091, 3091, 3096, 3104, 3104, 3105, 3105, 3123, 3123, 3123, 3124, 3132, 3132, 3132, 3132, 3188, 3189, 3192, 3194], "highest_longitudinal_frequency_at_gamma_cm-1": 3205, "frequencies_at_zone_boundary_cm-1": {"q = (1/2, 0, 0)": [17, 21, 30, 34, 40, 41, 42, 44, 47, 50, 52, 58, 58, 63, 64, 65, 69, 69, 78, 80, 82, 86, 89, 89, 90, 93, 97, 100, 105, 109, 111, 119, 119, 121, 125, 130, 130, 134, 142, 143, 149, 158, 163, 167, 174, 175, 176, 176, 180, 184, 232, 233, 255, 258, 281, 282, 288, 290, 291, 291, 342, 343, 404, 404, 437, 437, 469, 470, 488, 489, 605, 607, 775, 775, 826, 828, 830, 830, 890, 890, 939, 939, 945, 948, 956, 958, 968, 969, 1017, 1018, 1038, 1038, 1053, 1055, 1098, 1099, 1122, 1122, 1133, 1135, 1154, 1156, 1214, 1217, 1230, 1231, 1299, 1300, 1302, 1304, 1315, 1316, 1353, 1355, 1366, 1367, 1375, 1375, 1393, 1394, 1396, 1397, 1406, 1408, 1420, 1424, 1424, 1424, 1434, 1436, 1451, 1453, 1461, 1461, 1464, 1465, 1479, 1480, 1482, 1483, 1488, 1489, 1491, 1493, 1572, 1574, 1578, 1579, 3024, 3025, 3026, 3026, 3034, 3034, 3034, 3034, 3057, 3057, 3058, 3058, 3091, 3093, 3093, 3099, 3104, 3104, 3105, 3105, 3123, 3123, 3123, 3124, 3132, 3132, 3132, 3132, 3190, 3191, 3191, 3193], "q = (1/2, 0, 1/2)": [18, 18, 28, 28, 30, 30, 43, 43, 50, 50, 53, 53, 62, 62, 65, 65, 70, 70, 77, 77, 87, 87, 90, 90, 95, 95, 97, 97, 107, 107, 117, 117, 121, 121, 125, 125, 136, 136, 140, 140, 155, 155, 164, 164, 172, 172, 176, 176, 182, 182, 232, 232, 256, 256, 281, 281, 289, 289, 290, 290, 342, 342, 404, 404, 437, 437, 469, 469, 489, 489, 606, 606, 775, 775, 827, 827, 830, 830, 890, 890, 939, 939, 947, 947, 957, 957, 969, 969, 1018, 1018, 1038, 1038, 1054, 1054, 1099, 1099, 1122, 1122, 1134, 1134, 1155, 1155, 1216, 1216, 1231, 1231, 1299, 1299, 1303, 1303, 1316, 1316, 1354, 1354, 1366, 1366, 1375, 1375, 1395, 1395, 1397, 1397, 1407, 1407, 1422, 1422, 1424, 1424, 1435, 1435, 1452, 1452, 1460, 1460, 1465, 1465, 1480, 1480, 1482, 1482, 1488, 1488, 1492, 1492, 1572, 1572, 1579, 1579, 3025, 3025, 3026, 3026, 3034, 3034, 3034, 3034, 3056, 3056, 3058, 3058, 3091, 3091, 3095, 3095, 3104, 3104, 3105, 3105, 3123, 3123, 3124, 3124, 3132, 3132, 3133, 3133, 3190, 3190, 3193, 3193], "q = (0, 0, 1/2)": [20, 20, 26, 26, 38, 38, 40, 40, 54, 54, 56, 56, 60, 60, 62, 62, 71, 71, 76, 76, 86, 86, 90, 90, 94, 94, 98, 98, 110, 110, 114, 114, 122, 122, 124, 124, 135, 135, 144, 144, 157, 157, 163, 163, 168, 168, 180, 180, 181, 181, 243, 243, 248, 248, 281, 281, 288, 288, 292, 292, 344, 344, 404, 404, 439, 439, 468, 468, 489, 489, 606, 606, 775, 775, 826, 826, 830, 830, 890, 890, 939, 939, 946, 946, 958, 958, 969, 969, 1018, 1018, 1037, 1037, 1056, 1056, 1099, 1099, 1124, 1124, 1134, 1134, 1154, 1154, 1216, 1216, 1228, 1228, 1298, 1298, 1303, 1303, 1316, 1316, 1354, 1354, 1367, 1367, 1375, 1375, 1393, 1393, 1398, 1398, 1407, 1407, 1422, 1422, 1425, 1425, 1437, 1437, 1451, 1451, 1461, 1461, 1465, 1465, 1478, 1478, 1482, 1482, 1490, 1490, 1492, 1492, 1573, 1573, 1579, 1579, 3024, 3024, 3026, 3026, 3034, 3034, 3034, 3034, 3057, 3057, 3058, 3058, 3091, 3091, 3096, 3096, 3104, 3104, 3105, 3105, 3123, 3123, 3124, 3124, 3132, 3132, 3132, 3132, 3189, 3189, 3193, 3193], "q = (0, 1/2, 0)": [26, 26, 33, 33, 40, 40, 46, 46, 53, 53, 59, 59, 64, 64, 67, 67, 75, 75, 79, 79, 86, 86, 90, 90, 91, 91, 104, 104, 108, 108, 113, 113, 118, 118, 130, 130, 138, 138, 144, 144, 146, 146, 158, 158, 171, 171, 178, 178, 182, 182, 242, 242, 248, 248, 282, 282, 289, 289, 292, 292, 344, 344, 404, 404, 439, 439, 468, 468, 490, 490, 606, 606, 775, 775, 827, 827, 830, 830, 890, 890, 941, 941, 946, 946, 957, 957, 970, 970, 1018, 1018, 1037, 1037, 1055, 1055, 1099, 1099, 1123, 1123, 1134, 1134, 1154, 1154, 1216, 1216, 1228, 1228, 1298, 1298, 1304, 1304, 1316, 1316, 1354, 1354, 1367, 1367, 1376, 1376, 1393, 1393, 1397, 1397, 1408, 1408, 1420, 1420, 1425, 1425, 1437, 1437, 1451, 1451, 1461, 1461, 1465, 1465, 1478, 1478, 1482, 1482, 1489, 1489, 1491, 1491, 1574, 1574, 1578, 1578, 3024, 3024, 3026, 3026, 3034, 3034, 3034, 3034, 3056, 3056, 3059, 3059, 3091, 3091, 3095, 3095, 3104, 3104, 3105, 3105, 3123, 3123, 3124, 3124, 3132, 3132, 3132, 3132, 3191, 3191, 3199, 3199], "q = (1/2, 1/2, 1/2)": [28, 28, 33, 33, 34, 34, 51, 51, 57, 57, 60, 60, 62, 62, 67, 67, 72, 72, 81, 81, 84, 84, 85, 85, 97, 97, 98, 98, 111, 111, 113, 113, 117, 117, 134, 134, 136, 136, 140, 140, 145, 145, 168, 168, 168, 168, 178, 178, 181, 181, 232, 232, 256, 256, 282, 282, 290, 290, 290, 290, 342, 342, 404, 404, 437, 437, 470, 470, 490, 490, 605, 605, 775, 775, 828, 828, 830, 830, 890, 890, 940, 940, 947, 947, 957, 957, 969, 969, 1018, 1018, 1038, 1038, 1053, 1053, 1099, 1099, 1122, 1122, 1134, 1134, 1155, 1155, 1216, 1216, 1230, 1230, 1299, 1299, 1302, 1302, 1316, 1316, 1354, 1354, 1366, 1366, 1376, 1376, 1395, 1395, 1395, 1395, 1407, 1407, 1421, 1421, 1424, 1424, 1436, 1436, 1453, 1453, 1461, 1461, 1465, 1465, 1479, 1479, 1482, 1482, 1488, 1488, 1490, 1490, 1574, 1574, 1577, 1577, 3024, 3024, 3026, 3026, 3034, 3034, 3034, 3034, 3056, 3056, 3059, 3059, 3091, 3091, 3095, 3095, 3104, 3104, 3105, 3105, 3123, 3123, 3123, 3123, 3132, 3132, 3132, 3132, 3189, 3189, 3198, 3198], "q = (1/2, 1/2, 0)": [31, 31, 32, 32, 44, 44, 53, 53, 55, 55, 58, 58, 61, 61, 68, 68, 75, 75, 78, 78, 82, 82, 87, 87, 94, 94, 97, 97, 110, 110, 112, 112, 119, 119, 128, 128, 138, 138, 141, 141, 146, 146, 167, 167, 170, 170, 178, 178, 181, 181, 232, 232, 256, 256, 282, 282, 290, 290, 290, 290, 342, 342, 404, 404, 437, 437, 470, 470, 490, 490, 605, 605, 775, 775, 828, 828, 830, 830, 890, 890, 940, 940, 947, 947, 957, 957, 969, 969, 1018, 1018, 1038, 1038, 1054, 1054, 1099, 1099, 1122, 1122, 1134, 1134, 1155, 1155, 1216, 1216, 1230, 1230, 1299, 1299, 1302, 1302, 1316, 1316, 1354, 1354, 1367, 1367, 1376, 1376, 1395, 1395, 1395, 1395, 1407, 1407, 1420, 1420, 1424, 1424, 1435, 1435, 1453, 1453, 1461, 1461, 1465, 1465, 1479, 1479, 1482, 1482, 1488, 1488, 1490, 1490, 1574, 1574, 1577, 1577, 3024, 3024, 3026, 3026, 3034, 3034, 3034, 3034, 3056, 3056, 3059, 3059, 3091, 3091, 3095, 3095, 3104, 3104, 3105, 3105, 3123, 3123, 3124, 3124, 3132, 3132, 3132, 3132, 3189, 3189, 3198, 3198], "q = (0, 1/2, 1/2)": [32, 32, 36, 36, 42, 42, 44, 44, 55, 55, 60, 60, 62, 62, 66, 66, 75, 75, 79, 79, 83, 83, 89, 89, 97, 97, 98, 98, 110, 110, 113, 113, 119, 119, 126, 126, 138, 138, 144, 144, 146, 146, 158, 158, 172, 172, 178, 178, 182, 182, 242, 242, 249, 249, 282, 282, 288, 288, 292, 292, 344, 344, 404, 404, 439, 439, 468, 468, 490, 490, 606, 606, 775, 775, 827, 827, 830, 830, 890, 890, 941, 941, 946, 946, 958, 958, 969, 969, 1018, 1018, 1037, 1037, 1055, 1055, 1099, 1099, 1123, 1123, 1134, 1134, 1154, 1154, 1216, 1216, 1228, 1228, 1299, 1299, 1303, 1303, 1316, 1316, 1354, 1354, 1367, 1367, 1376, 1376, 1393, 1393, 1397, 1397, 1407, 1407, 1420, 1420, 1425, 1425, 1437, 1437, 1451, 1451, 1461, 1461, 1465, 1465, 1478, 1478, 1481, 1481, 1489, 1489, 1491, 1491, 1574, 1574, 1578, 1578, 3024, 3024, 3026, 3026, 3034, 3034, 3034, 3034, 3057, 3057, 3059, 3059, 3092, 3092, 3095, 3095, 3104, 3104, 3105, 3105, 3123, 3123, 3124, 3124, 3132, 3132, 3132, 3132, 3193, 3193, 3195, 3195]}, "dispersion_cm-1": {"(ζ, 0, 0)": {"ζ = 0": [0, 0, 0, 15, 28, 34, 41, 44, 51, 53, 54, 55, 60, 62, 62, 67, 68, "…", 3133, 3189, 3190, 3192, 3194], "ζ = 1/4*": [16, 18, 24, 31, 32, 34, 40, 47, 48, 51, 55, 56, 58, 62, 64, "…", 3133, 3190, 3190, 3192, 3194], "ζ = 1/2": [17, 21, 30, 34, 40, 41, 42, 44, 47, 50, 52, 58, 58, 63, 64, "…", 3133, 3190, 3191, 3191, 3193]}, "(0, ζ, 0)": {"ζ = 0": [0, 0, 0, 15, 34, 36, 42, 44, 51, 53, 54, 55, 60, 62, 62, 67, 68, "…", 3133, 3188, 3192, 3194, 3205], "ζ = 1/4*": [12, 20, 23, 31, 37, 41, 46, 47, 49, 51, 55, 60, 62, 62, 63, "…", 3132, 3189, 3192, 3195, 3203], "ζ = 1/2": [26, 26, 33, 33, 40, 40, 47, 47, 53, 53, 59, 59, 64, 64, 67, 67, 75, 75, 79, 79, 86, 86, 90, 90, 91, 91, 104, 104, 108, 108, "…", 3124, 3124, 3132, 3132, 3132, 3132, 3191, 3191, 3199, 3199]}, "(0, 0, ζ)": {"ζ = 0": [0, 0, 0, 15, 28, 34, 41, 44, 51, 53, 54, 55, 60, 62, 62, 67, 68, "…", 3133, 3189, 3190, 3192, 3194], "ζ = 1/4*": [11, 14, 20, 27, 31, 32, 40, 48, 48, 52, 55, 56, 60, 60, 60, "…", 3133, 3189, 3189, 3192, 3194], "ζ = 1/2": [20, 20, 26, 26, 38, 38, 40, 40, 54, 54, 56, 56, 60, 60, 62, 62, 71, 71, 76, 76, 86, 86, 90, 90, 93, 93, 98, 98, 110, 110, "…", 3124, 3124, 3132, 3132, 3133, 3133, 3189, 3189, 3193, 3193]}}, "density_of_states": {"bin_width_cm-1": 200, "percent_of_modes": [28, 7, 4, 2, 8, 8, 11, 15, 0, 0, 0, 0, 0, 0, 0, 18, 0]}, "mean_frequency_cm-1": 1147, "mean_frequency_by_element_cm-1": {"N": 797, "H": 1706, "Cu": 86, "C": 829, "Br": 97}, "debye_temperature_of_the_mean_frequency_K": 2201, "widest_gap_cm-1": 1445, "branch_groups": [{"branches": 50, "range_cm-1": [0, 184], "kinetic_energy_percent": {"Br": 48, "Cu": 24, "C": 17}}, {"branches": 4, "range_cm-1": [232, 258], "kinetic_energy_percent": {"H": 92}}, {"branches": 6, "range_cm-1": [280, 298], "kinetic_energy_percent": {"H": 44, "C": 35, "N": 20}}, {"branches": 2, "range_cm-1": [342, 344], "kinetic_energy_percent": {"C": 47, "H": 36, "N": 17}}, {"branches": 2, "range_cm-1": [403, 404], "kinetic_energy_percent": {"C": 74, "H": 19}}, {"branches": 2, "range_cm-1": [436, 443], "kinetic_energy_percent": {"H": 54, "C": 36, "N": 10}}, {"branches": 2, "range_cm-1": [467, 470], "kinetic_energy_percent": {"H": 47, "C": 39, "N": 13}}, {"branches": 2, "range_cm-1": [488, 490], "kinetic_energy_percent": {"C": 39, "N": 38, "H": 23}}, {"branches": 2, "range_cm-1": [605, 608], "kinetic_energy_percent": {"C": 46, "H": 37, "N": 17}}, {"branches": 2, "range_cm-1": [775, 775], "kinetic_energy_percent": {"C": 43, "H": 29, "N": 28}}, {"branches": 4, "range_cm-1": [826, 831], "kinetic_energy_percent": {"H": 55, "C": 26, "N": 20}}, {"branches": 2, "range_cm-1": [889, 891], "kinetic_energy_percent": {"H": 48, "C": 41, "N": 11}}, {"branches": 4, "range_cm-1": [939, 948], "kinetic_energy_percent": {"H": 72, "C": 22}}, {"branches": 2, "range_cm-1": [956, 958], "kinetic_energy_percent": {"H": 71, "C": 20}}, {"branches": 2, "range_cm-1": [967, 971], "kinetic_energy_percent": {"H": 50, "C": 33, "N": 18}}, {"branches": 2, "range_cm-1": [1017, 1018], "kinetic_energy_percent": {"C": 50, "N": 34, "H": 16}}, {"branches": 2, "range_cm-1": [1037, 1039], "kinetic_energy_percent": {"C": 41, "N": 31, "H": 28}}, {"branches": 2, "range_cm-1": [1053, 1059], "kinetic_energy_percent": {"H": 68, "C": 28}}, {"branches": 2, "range_cm-1": [1098, 1099], "kinetic_energy_percent": {"C": 63, "H": 33}}, {"branches": 2, "range_cm-1": [1121, 1124], "kinetic_energy_percent": {"H": 48, "C": 48}}, {"branches": 2, "range_cm-1": [1133, 1136], "kinetic_energy_percent": {"H": 74, "C": 23}}, {"branches": 2, "range_cm-1": [1154, 1156], "kinetic_energy_percent": {"C": 58, "H": 36}}, {"branches": 2, "range_cm-1": [1214, 1217], "kinetic_energy_percent": {"H": 51, "C": 38, "N": 10}}, {"branches": 2, "range_cm-1": [1228, 1231], "kinetic_energy_percent": {"H": 58, "C": 39}}, {"branches": 4, "range_cm-1": [1296, 1305], "kinetic_energy_percent": {"H": 82, "C": 13}}, {"branches": 2, "range_cm-1": [1315, 1316], "kinetic_energy_percent": {"H": 79, "C": 20}}, {"branches": 2, "range_cm-1": [1353, 1355], "kinetic_energy_percent": {"H": 77, "C": 20}}, {"branches": 2, "range_cm-1": [1366, 1367], "kinetic_energy_percent": {"H": 77, "C": 18}}, {"branches": 2, "range_cm-1": [1374, 1376], "kinetic_energy_percent": {"H": 77, "C": 15}}, {"branches": 6, "range_cm-1": [1393, 1409], "kinetic_energy_percent": {"H": 78, "C": 21}}, {"branches": 4, "range_cm-1": [1420, 1426], "kinetic_energy_percent": {"H": 79, "C": 15}}, {"branches": 2, "range_cm-1": [1434, 1440], "kinetic_energy_percent": {"H": 82, "C": 11}}, {"branches": 2, "range_cm-1": [1449, 1454], "kinetic_energy_percent": {"H": 78, "C": 13}}, {"branches": 4, "range_cm-1": [1460, 1465], "kinetic_energy_percent": {"H": 92}}, {"branches": 8, "range_cm-1": [1478, 1493], "kinetic_energy_percent": {"H": 91}}, {"branches": 4, "range_cm-1": [1572, 1579], "kinetic_energy_percent": {"H": 94}}, {"branches": 4, "range_cm-1": [3024, 3026], "kinetic_energy_percent": {"H": 96}}, {"branches": 4, "range_cm-1": [3033, 3034], "kinetic_energy_percent": {"H": 93}}, {"branches": 4, "range_cm-1": [3056, 3059], "kinetic_energy_percent": {"H": 94}}, {"branches": 8, "range_cm-1": [3090, 3105], "kinetic_energy_percent": {"H": 92}}, {"branches": 4, "range_cm-1": [3123, 3125], "kinetic_energy_percent": {"H": 90}}, {"branches": 4, "range_cm-1": [3132, 3133], "kinetic_energy_percent": {"H": 91}}, {"branches": 4, "range_cm-1": [3188, 3205], "kinetic_energy_percent": {"H": 93}}], "zero_point_energy_meV_per_atom": 213.4, "vibrational_free_energy_meV_per_atom": {"50 K": 213, "100 K": 211, "200 K": 201, "298 K": 188, "600 K": 126, "1000 K": 7}, "vibrational_entropy_J_per_K_mol_atoms": {"50 K": 2.7, "100 K": 6.2, "200 K": 11.4, "298 K": 15.1, "600 K": 24.0, "1000 K": 32.7}, "isochoric_heat_capacity_J_per_K_mol_atoms": {"50 K": 3.8, "100 K": 6.3, "200 K": 8.6, "298 K": 10.3, "600 K": 15.2, "1000 K": 19.0}, "isochoric_specific_heat_at_298_K_J_per_g_K": 0.549, "mean_on_site_force_constant_N_per_m": {"N": 903, "H": 233, "Cu": 37, "C": 830, "Br": 55}, "rms_displacement_along_one_axis_at_298_K_Å": null, "rms_displacement_along_one_axis_at_0_K_Å": null, "rms_displacement_by_axis_at_298_K_Å": null}, "structure": {"cell": {"a": 8, "b": 7.673, "c": 11.877, "beta": 117.08}, "sites": [["N", "4e", 0.1717, 0.0918, 0.0377], ["H", "4e", 0.0127, 0.5996, 0.6546], ["H", "4e", 0.0571, 0.7481, 0.4871], ["H", "4e", 0.1089, 0.2109, 0.173], ["H", "4e", 0.1666, 0.6109, 0.2813], ["H", "4e", 0.2422, 0.2003, 0.0295], ["H", "4e", 0.2706, 0.0091, 0.1041], ["H", "4e", 0.3124, 0.0601, 0.8716], ["H", "4e", 0.3254, 0.6484, 0.4413], ["Cu", "4e", 0.4986, 0.5164, 0.1148], ["C", "4e", 0.0324, 0.1505, 0.0803], ["C", "4e", 0.0812, 0.0025, 0.9116], ["C", "4e", 0.231, 0.5523, 0.375], ["Br", "4e", 0.2198, 0.0418, 0.4166], ["Br", "4e", 0.4543, 0.7186, 0.7242]], "relaxed_in": "r²SCAN+rVV10", "starting_structure": "a measured one from the Crystallography Open Database"}, "ground_state": {"method": "r²SCAN+rVV10", "program": "dft", "energy_above_hull_meV_per_atom": 77, "magnetic_order": "none"}, "notes_on_the_results": {"notes": ["The zone's boundary is listed only where a wave doubles the cell. The softest mode there has 53% of its kinetic energy on Cu and 42% on Br. Cu moves furthest.", "A mode at Γ or on the zone's boundary is too soft, beside the calculation's noise, to be sure of its frequency or that it's real, so the displacements are unsettled and may be far off, and the sums at 50 to 200 K are less sure than the rest."]}, "run_times": {"this_property": ["r²SCAN+rVV10 single point, 408 runs: from 10 s (60 atoms, 32 k-points) to 2.1 min (120 atoms, 16 k-points) on 16 vCPUs, summing to 4.4 h.", "r²SCAN DFPT permittivity and Born charges with their ground state (60 atoms, 24 k-points, further k-points of its own for the field's response): 49 s on 16 vCPUs (AMD EPYC).", "phonopy, phonon spectrum and thermal properties from given force constants (60 atoms): 22 s on 4 vCPUs (AMD EPYC).", "phonopy, phonon density of states from given force constants (60 atoms): 7 s on 4 vCPUs (AMD EPYC).", "phonopy, phonon dispersion from given force constants (60 atoms): 5 s on 4 vCPUs (AMD EPYC).", "Together these used 70 vCPU-hours."]}}